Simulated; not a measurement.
{"formula": "La2Ag3AuSn4", "space_group": "P-4m2", "property": "Bader charges", "method": {"name": "r²SCAN, with Bader's analysis of the density", "program": "our DFT code", "known_error": "In our tests on over 100 crystals, our DFT code's and VASP's mean charges of an element differed by 0.01 e in the median, and by about 0.3 e at most, in perchlorates, where our DFT code's match a calculation with all the electrons."}, "notes": ["Sites are numbered by element in the order of the structure's list, and are given only where an element's atoms differ by 0.05 e or more.", "A Bader charge is not an oxidation state: in a salt it's usually smaller, and in an alloy it also counts how the atoms share the space.", "Our own script averages the atoms' charges, and gives any maximum of the density on a bond between two like atoms of a non-metal or metalloid to those atoms.", "Electrons between the atoms, as in an electride, count as an atom's unless the density has a maximum there.", "The values leave out spin–orbit coupling."], "structure": {"cell": {"a": 4.62, "c": 11.521}, "sites": [["La", "2g", 0, 0.5, 0.2365], ["Ag", "1a", 0, 0, 0], ["Ag", "2g", 0, 0.5, 0.6389], ["Au", "1b", 0.5, 0.5, 0], ["Sn", "1c", 0.5, 0.5, 0.5], ["Sn", "1d", 0, 0, 0.5], ["Sn", "2g", 0, 0.5, 0.8687]], "relaxed_in": "r²SCAN", "starting_structure": "a calculated one from the Alexandria database"}, "values": {"mean_charges_e": {"La": 1.56, "Ag": -0.57, "Au": -0.98, "Sn": -0.11}, "charges_of_unlike_sites_e": {"Ag1": -0.4, "Ag2": -0.66}, "mean_basin_volumes_Å3": {"La": 25.1, "Ag": 22.7, "Au": 25.7, "Sn": 25.5}}, "ground_state": {"method": "r²SCAN", "program": "our DFT code", "energy_above_hull_meV_per_atom": 30, "magnetic_order": "none"}, "run_times": {"this_property": ["Our DFT code, r²SCAN single point with Bader charges (10 atoms, 384 k-points): 47 s on 4 vCPUs (AMD EPYC)."]}}